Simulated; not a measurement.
{"formula": "IrInH6", "space_group": "C2", "property": "refractive index and optical absorption", "method": {"name": "r²SCAN+rVV10 by independent particles, moved to HSE06's gap, without excitons, local fields, phonons or spin–orbit coupling", "program": "dft", "known_error": "In our tests on 54 crystals with direct gaps over 1.2 eV, it missed the refractive index measured below the gap by 3% on average, while Abbe numbers were about a quarter too high, and absorption near the edge was often only half the measured."}, "notes": ["Local fields would lower the index and the absorption most for light polarised perpendicular to its layers. In our tests on four layered semiconductors, that index less the one within the layers was 0.2 to 0.6 too high, so a large birefringence may be half the real one, and a small one many times too small or of the wrong sign. If p, d or f levels of Ir form a band edge, spin–orbit coupling mixes them, which can brighten a weak or forbidden transition, though not one that parity forbids.", "If this gap lies between the filled and the empty d levels of Ir, excitations within that shell can absorb light far below it.", "The onsets share the error of HSE06's gap. In our tests on nine compounds of Pd, Pt or Ir without moments, none an oxide, fluoride or chloride, HSE06 missed the measured gap by 0.3 eV on average, either way.", "Coordinates of k are in the reciprocal axes of the conventional cell.", "The remaining notes are on the crystal's structure and ground state.", "The gap in r²SCAN+rVV10 is typically 20 to 30% too narrow, by our tests.", "With spin–orbit coupling a gap in r²SCAN+rVV10 is usually too narrow, so it needn't be nearer the real one than the gap without."], "caution": "Some of these results are doubtful; see the notes after them.", "structure": {"cell": {"a": 4.713, "b": 7.943, "c": 4.848, "beta": 115.84}, "sites": [["Ir", "2a", 0, 0, 0], ["In", "2a", 0, 0.663, 0], ["H", "4c", 0.1627, 0.9666, 0.7652], ["H", "4c", 0.1882, 0.1492, 0.2504], ["H", "4c", 0.2775, 0.884, 0.2628]], "relaxed_in": "r²SCAN+rVV10", "starting_structure": "a guess, made by putting other elements into another crystal's structure, and relaxing or resizing it with learned potentials"}, "values": {"refractive_index_at_long_wavelengths": 2.2, "electronic_permittivity": 4.82, "refractive_index_at_589_nm": 2.27, "refractive_index_at_589_nm_by_polarisation": {"perpendicular to the ab plane": 2.05, "along b": 2.37, "along a": 2.39}, "birefringence_at_long_wavelengths": 0.292, "birefringence_at_589_nm": 0.338, "abbe_number": 22, "onset_of_direct_absorption_at_1_per_μm_eV": 4.65, "onset_above_band_gap_eV": 1.16, "onset_of_direct_absorption_at_10_per_μm_eV": 4.73, "direct_absorption_at_589_nm_per_μm": 0, "efficiency_of_an_ideal_solar_cell_0.5_μm_thick_by_direct_absorption_percent": 0.0}, "ground_state": {"method": "r²SCAN+rVV10", "program": "dft", "energy_above_hull_meV_per_atom": 0, "magnetic_order": "none"}, "notes_on_the_results": {"notes": ["Every transition is moved up by 0.62 eV, which makes the least direct gap 4.65 eV, as in HSE06. The band gap in HSE06 is 3.48 eV, and without phonons nothing is absorbed between the two.", "The transition across r²SCAN+rVV10's least direct gap, at a point near k = (0.7, 0, −0.36), is weak: its Kane energy 2|p|²/m is 0.58 eV, as a mean over polarisations. The first transition at that point whose mean Kane energy is 1 eV or more lies 1.09 eV higher. But absorption is strong just above that gap, so the transition across the least direct gap doesn't describe the edge.", "The polarisations' onsets lie close together: their spread, from where one reaches 1 per μm to where all do, is 0.05 eV.", "Up to 12 eV, the mean ε₂, smoothed by 0.1 eV, has peaks of 7.6 at 5.3 eV, 7.1 at 6.4 eV, 7.0 at 7.2 eV and 5.6 at 9.7 eV.", "Spin–orbit coupling, which is left out, narrows the least direct gap by 0.18 eV, and may move the onsets by as much."]}, "run_times": {"this_property": ["HSE06 single point with band energies (8 atoms, 5×5×5 k-mesh, bands at 4 k-points): 11 s on 16 vCPUs (Intel Xeon).", "r²SCAN+rVV10 single point with independent-particle optics (8 atoms, 6×6×6 k-mesh, 44 bands, k·p interpolation between the k-points): 22 s on 4 vCPUs (Intel Xeon).", "r²SCAN+rVV10 single point with independent-particle optics (8 atoms, 6×6×6 k-mesh, 1 k-point for the optics, 19 empty bands): 11 s on 4 vCPUs (Intel Xeon).", "Together these used 5.1 vCPU-minutes."]}}